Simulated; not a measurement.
{"formula": "Ca2Pd3Sb2", "space_group": "C2/m", "property": "orbital make-up of the electronic states", "method": {"name": "r²SCAN, with Löwdin's projections of the states", "program": "our DFT code", "known_error": "In our tests on 61 crystals, our DFT code and VASP agreed within 0.05 eV on a centre and 1 point on a share nine times in ten, but another choice of orbitals often changes a share by 10 to 60% of itself, and typically moves a centre by 0.1 eV, or by 0.3 for an early metal's d and 0.7 for a metal's p."}, "notes": ["Our DFT code projects the states on free atoms' orbitals, made orthogonal by Löwdin's method, and our own script averages over energy, so counts and shares are approximate.", "A shell's centre is the mean energy of the middle 80% of its filled states, over all its element's atoms, and its marks are the means around their 10% and 90% points. Its count includes its share of the bonds, so a formally empty shell has one too.", "Energies are from the Fermi level, and states are counted down to −12 eV, or −17 for Sb 5s and Sb 5p. A shell may have gaps between its marks, so its centre is a mean and needn't be a level. Weight in a distant band can pull a mark far out, and the centre too.", "Densities of states are of both spins, and are converged to about 5%, except beside narrow peaks and in dips. Those at the Fermi level are averaged over about 0.1 eV, so beside a steep edge they take in its tail.", "The rest of the states lies in shells that aren't named, such as most elements' outer s, or in no orbital, as between the atoms. Most metals' empty p shells aren't projected on, so their neighbours' counts and shares take in part of that weight.", "The empty d shell of Ca is projected on for the shares, and not for the counts.", "The d shell of Ca is wide enough to take in part of the neighbours' states, so its weight at the Fermi level can be too high.", "These states are calculated without spin–orbit coupling, which would split Sb 5p."], "structure": {"cell": {"a": 10.883, "b": 4.356, "c": 6.961, "beta": 112.6}, "sites": [["Ca", "4i", 0.3659, 0, 0.247], ["Pd", "2a", 0, 0, 0], ["Pd", "4i", 0.1153, 0, 0.4351], ["Sb", "4i", 0.351, 0, 0.7697]], "relaxed_in": "r²SCAN", "starting_structure": "a calculated one from the Alexandria database"}, "values": {"filled_shells": {"Pd 4d": {"electrons_per_atom": 9.5, "centre_eV": -2.97, "lower_mark_eV": -4.5, "upper_mark_eV": -1.6}, "Sb 5s": {"electrons_per_atom": 1.7, "centre_eV": -9.82, "lower_mark_eV": -10.8, "upper_mark_eV": -4.2}, "Sb 5p": {"electrons_per_atom": 3.9, "centre_eV": -3.29, "lower_mark_eV": -5.3, "upper_mark_eV": -0.7}}, "states_at_the_fermi_level_per_eV_per_atom": 0.41, "mean_states_per_eV_per_atom_in_ranges_from_the_fermi_level": {"−1.5 to 0 eV": 0.53, "−0.3 to 0 eV": 0.41, "0 to 0.3 eV": 0.36, "0 to 1.5 eV": 0.4}, "shares_at_the_fermi_level_percent": {"Sb 5p": 29, "Ca 3d": 25, "Pd 4d": 23, "Sb 5s": 3, "the rest": 19}, "states_at_the_fermi_level_per_eV_per_atom_of_its_element": {"Ca 3d": 0.36, "Pd 4d": 0.22, "Sb 5s": 0.044, "Sb 5p": 0.43}}, "ground_state": {"method": "r²SCAN", "program": "our DFT code", "energy_above_hull_meV_per_atom": 91, "magnetic_order": "none"}, "notes_on_the_results": {"notes": ["Within 1.5 eV of the Fermi level the density of states, per eV and atom and averaged over about 0.1 eV, is highest (0.78) at −1.10 eV. Within 1.5 eV of the Fermi level it is lowest (0.30) at the upper end of that range."]}, "run_times": {"this_property": ["Our DFT code, r²SCAN single point with density of states, 2 runs (7 atoms, 486 k-points, 2,890-point k-mesh for the density of states): 23 to 65 s each on 16 vCPUs.", "Of these, the runs added for the analysis of the shells (methods run: r²SCAN) used 6.1 vCPU-minutes.", "Of these, the runs added for the analysis of the Fermi level (methods run: r²SCAN) used 17 vCPU-minutes.", "A calculation may also rest on runs that weren't added for it."]}}